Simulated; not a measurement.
{"formula": "Pb2SmAl3O8", "space_group": "Pn-3m", "property": "point defect", "of": {"defect": "O vacancy", "site": ["O", "8e", 0.1404, 0.1404, 0.1404]}, "method": {"name": "r²SCAN supercell at one k-point, searched from several starting structures in PBEsol, corrected for its size, and set against HSE06's band edges", "program": "VASP 6.6.1, with our DFT code for the band edges and the permittivity, and pydefect 0.10.1 for the correction", "known_error": "Seven anion vacancies' levels were 0.6 eV from measured ones on average; formation energies were 0.5 eV off for Schottky and Frenkel pairs, nearly all in halides, and a like calculation of neutral oxygen vacancies was 0.8 eV off."}, "notes": ["The remaining notes are on the crystal's structure and ground state.", "Sm is calculated as trivalent, with its 4f electrons held in the core, so their moment and levels are left out. Its PAW file is pslibrary's, regenerated with an added f projector that was set by agreement with VASP.", "Sm's empty 4f level may really lie below the conduction band, and narrow the gap.", "The gap in r²SCAN is usually too narrow, unless a real 4f level lies inside it.", "With spin–orbit coupling a gap in r²SCAN is usually too narrow, so it needn't be nearer the real one than the gap without.", "The ground state's values with spin–orbit coupling are our DFT code's without it, plus the changes that VASP finds in r²SCAN, since our DFT code can't add it with our PAW files that hold 4f electrons in the core."], "caution": "Some of these results are doubtful; see the notes after them.", "structure": {"origin_choice": 2, "cell": {"a": 9.506}, "sites": [["Pb", "8e", 0.3832, 0.3832, 0.3832], ["Sm", "4b", 0, 0, 0], ["Al", "12f", 0.5, 0.25, 0.75], ["O", "8e", 0.1404, 0.1404, 0.1404], ["O", "24k", 0.0928, 0.0928, 0.7642]], "relaxed_in": "r²SCAN", "starting_structure": "a measured one from the Crystallography Open Database"}, "values": {"host_band_gap_eV": 4.07, "stable_charges": [2, 1, 0, -1], "transition_levels": [{"charges": "+2/+1", "above_valence_band_eV": 1.93, "below_conduction_band_eV": 2.14}, {"charges": "+1/0", "above_valence_band_eV": 2.34, "below_conduction_band_eV": 1.73}, {"charges": "0/-1", "above_valence_band_eV": 3.81, "below_conduction_band_eV": 0.27}], "formation_energy_with_fermi_level_at_valence_band_top_eV": {"+2": -2.6, "+1": -0.67, "0": 1.67, "-1": 5.48, "-2": 9.6}, "formation_energy_with_fermi_level_in_mid_gap_eV": 1.37, "growth_for_these_energies": {"favours_the_defect": "most", "chemical_potentials_from_elements_at_0_K_eV": {"O": -2.5}, "in_equilibrium_with": ["the phases into which the crystal would decompose, in its place", "elemental Pb", "solid PbO from the Materials Project"]}, "opposite_growth": {"chemical_potentials_from_elements_at_0_K_eV": {"O": -1.1}, "in_equilibrium_with": ["the phases into which the crystal would decompose, in its place", "O₂ gas at 1000 K and 1 bar"], "adds_to_formation_energy_eV": 1.4}, "unpaired_electrons": {"+2": 0, "+1": 1, "0": 0, "-1": 1}, "capture_of_a_carrier": {"charge_before": 2, "captures": "electron", "zero_phonon_line_eV": 2.14, "relaxation_energy_eV": 1.14, "mean_phonon_energy_meV": 25, "huang_rhys_factor": 44.8, "classical_barrier_to_nonradiative_capture_eV": 0.22, "emission_peak_if_radiative_eV": 1.01, "emission_width_at_300_K_eV": 0.59}}, "ground_state": {"method": "r²SCAN", "program": "our DFT code", "energy_above_hull_meV_per_atom": 18, "magnetic_order_without_4f_moments": "none"}, "notes_on_the_results": {"notes": ["The perfect crystal gains by a distortion that a defect or a carrier set off in another calculation, so it is probably unstable at 0 K, and these numbers are for the undistorted form.", "Charges from +2 to −2 were calculated, in a supercell of 56 atoms whose images lie 9.5 Å apart. There, at one mean-value k-point, away from Γ, VASP relaxed 14 defect structures with PBEsol, and then, with r²SCAN, the best at each charge that the defect held. A relaxation stops, often at its first step in the second functional, once it is predicted to gain under 4 meV more in the first or 8 meV in the second, and that gain is counted. One that runs out of steps may have up to 50 meV left. The size correction (after Kumagai and Oba) uses a static permittivity of 14.6. Of two sites it is on the one that is lowest at a charge of +2, by 1.64 eV in PBEsol. Its other charges were started only there, and on another site its levels may differ.", "Aligned by the mean electrostatic potential, HSE06's valence-band top lies 0.47 eV below r²SCAN's, and its conduction-band bottom 0.24 eV above r²SCAN's, whose gap is 3.37 eV with the supercell's settings. These values leave out spin–orbit coupling, which narrows the ground state's gap by 0.46 eV. The 4f electrons of Sm are held in the core, so any band edge, level or trapping that they would bring is left out. Unless it is said below, a deep level stays put while those edges move, so its depth changes by that edge's shift.", "At a charge of +2, its nearest Sm (at first 2.31 Å away) moves about 0.2 Å outwards, and its 3 nearest Pb (at first 2.33 Å away) move about 0.35 Å outwards. At a charge of +1, with one unpaired electron and 62% of the atoms' spin on three Pb, its nearest Sm (at first 2.31 Å away) moves about 0.15 Å outwards, and its 3 nearest Pb (at first 2.33 Å away) move about 0.1 Å outwards. At a charge of 0, its nearest Sm (at first 2.31 Å away) moves about 0.05 Å outwards, and its 3 nearest Pb (at first 2.33 Å away) move about 0.1 Å inwards. At a charge of −1, with one unpaired electron and 57% of the atoms' spin on three Pb, its nearest Sm (at first 2.31 Å away) moves by under 0.05 Å on average, and its 3 nearest Pb (at first 2.33 Å away) move by 0.1 to 0.4 Å inwards.", "These energies put the crystal 18 meV per atom above its competing phases of other formulas, which is within the functional's error, so it is taken as level with them, which narrows the chemical potentials' range or fixes them.", "At a charge of +2 the defect can capture an electron from the conduction-band bottom, which frees 2.14 eV. The atoms then move, by 9.3 amu^½ Å in mass-weighted distance, and give 1.14 eV to phonons, so the emission peaks at 1.01 eV. Of that relaxation, 0.48 eV is the correction for the cell's size, mostly for the ions' polarisation beyond it. The motion and its forces are only those within the cell. By the forces that set off that motion, the phonons' mean energy is 25 meV, and so the Huang–Rhys factor is 45. That makes the band 0.40 eV wide at half its height in the cold, and 0.59 eV at 300 K. The two states' parabolas cross 0.22 eV up, which is the classical barrier to capture without light. Any error in HSE06's gap passes into these energies. Stiff modes rule the phonons' mean energy, so the Huang–Rhys factor is a lower bound. The electron is taken from its band's edge, though by this method it first traps itself in this crystal, by perhaps 0.24 eV, which would lower the zero-phonon line by as much. In our tests in GaN, this method's emission peaks were 0.15 to 0.9 eV too low.", "O₂ is taken as no richer than at 1000 K and 1 bar, and all else is at 0 K. With the Fermi level less than 1.30 eV above the valence-band top its energy is below zero, so it would form until it had pushed the Fermi level back.", "By this method, the last electron at a charge of −1 is bound hardly more deeply, if at all, than one that traps itself in the perfect crystal, which gains perhaps 0.24 eV with its self-interaction avoided. So it may belong or pass to the host, and that charge may not be stable. In such a compound of Pb, HSE06's gap may be too wide as well as too narrow, and the levels' depths err with it. The edges' error also passes into the formation energies of charged states, and of those with a shallow or localised carrier.", "The remaining notes are on the crystal's structure and ground state.", "The ground state's band edges weren't searched for again with spin–orbit coupling, so its gap with that may be too wide."]}, "run_times": {"this_property": ["Our DFT code, r²SCAN single point (56 atoms, 3×3×3 k-mesh): 30 s on 4 vCPUs (Intel Xeon).", "Our DFT code, HSE06 single point with band energies (56 atoms, 2×2×2 k-mesh, bands at 1 k-point): 3.1 min on 32 vCPUs (Intel Xeon).", "Our DFT code, r²SCAN single point with band energies (56 atoms, 3×3×3 k-mesh, bands at 4 k-points): 13 s on 16 vCPUs (Intel Xeon).", "Our DFT code, r²SCAN DFPT Γ-point phonons, permittivity and Born charges with their ground state (56 atoms, 3×3×3 k-mesh): 25 min on 16 vCPUs (AMD EPYC).", "pydefect, finite-size charge corrections, 17 runs: 2 to 3 s each on 4 vCPUs, summing to 42 s.", "Its runs, timed or not, include those on the perfect crystal, and any on an element, but not those behind its hull of competing phases."]}}